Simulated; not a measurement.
{"formula": "MoS2", "space_group": "P6_3/mmc", "property": "point defect", "of": {"defect": "Sr on Mo's site"}, "method": {"name": "r²SCAN+rVV10 supercell at one k-point, searched from several starting structures in PBEsol, corrected for its size, and set against HSE06's band edges, with the energies of the states that are stable or nearly so from a larger supercell of 114 atoms", "program": "VASP 6.6.1, with our DFT code for the band edges and the permittivity, and pydefect 0.10.1 for the correction", "known_error": "This sort of defect wasn't checked systematically, but donors' levels deeper than 0.1 eV were 0.4 eV from measured ones on average, and anion vacancies' 0.6 eV; formation energies were 0.5 eV off for Schottky and Frenkel pairs, nearly all in halides, and a like calculation of neutral oxygen vacancies was 0.8 eV off; those tests had no larger supercell."}, "notes": ["Charges from 0 to −2 were calculated, in a supercell of 54 atoms whose images lie 9.5 Å apart. There, at one mean-value k-point, away from Γ, VASP relaxed 14 defect structures with PBEsol, and then, with r²SCAN+rVV10, the best at each charge that the defect held. A relaxation stops, often at its first step in the second functional, once it is predicted to gain under 4 meV more in the first or 8 meV in the second, and that gain is counted. One that runs out of steps may have up to 50 meV left. The size correction (after Kumagai and Oba) uses a static permittivity of 5.8 to 14.8 by axis."], "caution": "Some of these results are doubtful; see the notes after them.", "structure": {"cell": {"a": 3.173, "c": 12.435}, "sites": [["Mo", "2c", "1/3", "2/3", 0.25], ["S", "4f", "1/3", "2/3", 0.6249]], "relaxed_in": "r²SCAN+rVV10", "starting_structure": "a measured one from the Crystallography Open Database"}, "values": {"host_band_gap_eV": 1.47, "stable_charges": null, "transition_levels": [{"charges": "0/-1", "above_valence_band_eV": null, "below_conduction_band_eV": null}, {"charges": "-1/-2", "above_valence_band_eV": null, "below_conduction_band_eV": null}], "formation_energy_with_fermi_level_at_valence_band_top_eV": {"0": null, "-1": null, "-2": 7.3}, "formation_energy_with_fermi_level_in_mid_gap_eV": null, "growth_for_these_energies": {"favours_the_defect": "most", "chemical_potentials_from_elements_at_0_K_eV": {"Sr": -4.98, "Mo": -2.97}, "in_equilibrium_with": ["elemental S", "solid SrS from the Materials Project"]}}, "ground_state": {"method": "r²SCAN+rVV10", "program": "our DFT code", "energy_above_hull_meV_per_atom": 0, "magnetic_order": "none"}, "notes_on_the_results": {"notes": ["Aligned by the mean electrostatic potential, HSE06's valence-band top lies 0.28 eV below r²SCAN+rVV10's, and its conduction-band bottom 0.18 eV above r²SCAN+rVV10's, whose gap is 1.02 eV with the supercell's settings. Unless it is said below, a deep level stays put while those edges move, so its depth changes by that edge's shift.", "With r²SCAN+rVV10, VASP also relaxed the states that are stable or nearly so in a larger supercell, of 114 atoms whose images lie 13.8 Å apart, and corrected them likewise. That changed their energies by −0.67 eV at −1 and −0.81 eV at −2. The results include those changes, while the structures, the relaxation that follows a capture and the energy of any state that wasn't run there are the first cell's. Counting from the valence-band top, the first cell alone gave (0/−1) at 0.21 eV; (−1/−2) at 0.93 eV. Not all of that is settled. A still larger cell might move (−1/−2) and the formation energy by up to as much again, either way.", "Not every state passed its checks in the larger supercell: at a charge of 0, a filled level lies too near an empty one there to be sure that it holds its electrons. So that cell gives no settled energy at a charge of 0. Any figure for that charge is only rough, and takes its change from the nearest states that passed, as −0.67 eV at 0. That leaves the list of stable charges and the level (0/−1) unsettled.", "At a charge of −2, it has 6 S at 2.67 Å and 3 Mo at 3.24 Å, where Mo had 6 S at 2.40 Å and 3 Mo at 3.17 Å. At a charge of −1, with one unpaired electron and 80% of the atoms' spin on five Mo, it has 6 S at 2.68 Å and 2 Mo at 3.24 Å, where Mo had 6 S at 2.40 Å and 2 Mo at 3.17 Å. At a charge of 0, it has 6 S at 2.62 to 2.78 Å, where Mo had 6 S at 2.40 Å, and lies 0.3 Å off the site.", "The following capture's numbers are only for information, and aren't settled, since the energy of one of its two charges isn't. At a charge of −2 the defect can capture a hole from the valence-band top, which frees 0.79 eV. The atoms then move, by 1.0 amu^½ Å in mass-weighted distance, and give 0.06 eV to phonons, so the emission peaks at 0.73 eV. They relax too little within the cell for the phonons' energy to be told from noise, but by a classical estimate the band is 0.13 eV wide at half its height at 300 K. As it came, that energy is 29 meV, for a Huang–Rhys factor of 2.0, which is only for information. The two states' parabolas cross 2.4 eV up, which is the classical barrier to capture without light. Any error in HSE06's gap passes into these energies. With so little relaxation the barrier can't be told from noise either. In our tests in GaN, this method's emission peaks were 0.15 to 0.9 eV too low.", "The spin isn't settled, since in the first supercell, with three unpaired electrons the charge of −1 lies only about 0.14 eV higher than with one; and with two unpaired electrons the charge of −2 lies only about 0.01 eV higher than with none. No run was made at a positive charge, since the search stops where PBEsol shows no level of the defect's own for more holes, so such a state isn't ruled out. Not every starting structure settled in the search for a distortion that traps a hole at a charge of −2, so a lower state at a charge of −1 may have been missed.", "This method gives each carrier all of its band edge's move from r²SCAN to HSE06, or none of it, though a carrier may really take a part. Carriers that several atoms near the defect share, or that spread widely only in the larger supercell, are given none, which may leave the calculated state too low at a charge of 0 and −1. So the energy at a charge of 0 or −1 turns on that, and isn't settled. That leaves the list of stable charges and the levels (0/−1) and (−1/−2) unsettled.", "These numbers aren't settled, and are only for information. The charges that came out stable are 0, −1 and −2. With the Fermi level at the valence-band top, the formation energy came out at 6.29 eV at a charge of 0 and 6.51 eV at −1. Counted from the valence-band top, the runs put the level (0/−1) at 0.21 eV and the level (−1/−2) at 0.79 eV. In mid-gap the formation energy came out at 5.77 eV.", "No charge more negative than −2 was calculated, though it may reach one, so a level may be missing, and the formation energy too high. This Sr has four valence electrons fewer than the Mo that it replaces, so the defect could take electrons as far as a charge of −4, and may well have further acceptor levels. Each charge's spin was chosen at a k-point that splits degenerate levels, and in PBEsol unless another came close there, so a higher one may be the true one. This Sr has no valence electron left to give once the defect's charge is −2, so at 0 the further holes are on the host's atoms. At a charge of −1 and −2 the larger supercell changed the energy by far more than is usual, so the two cells may have relaxed to different structures, and the energies and levels there are less sure. Only the nearest neighbours are listed, so longer bonds may be left out.", "The remaining notes are on the crystal's structure and ground state.", "At its size, the gap in r²SCAN+rVV10 is typically 20 to 40% too narrow, by our tests, and can be under half the real one."]}, "run_times": {"this_property": ["Our DFT code, r²SCAN single point, 2 runs (6 atoms): 4 s (98 k-points) and 9 s (432 k-points) on 4 vCPUs (Intel Xeon).", "Our DFT code, r²SCAN single point with band energies, 4 runs (6 atoms): from 7 s (98 k-points, bands at 8 k-points) to 11 s (98 k-points, bands at 79 k-points) on 4 vCPUs (Intel Xeon), summing to 34 s.", "Our DFT code, HSE06 single point with band energies (6 atoms, 243 k-points, bands at 4 k-points): 47 s on 16 vCPUs (Intel Xeon).", "Our DFT code, r²SCAN DFPT Γ-point phonons, permittivity and Born charges with their ground state (6 atoms, 243 k-points, further k-points of its own for the field's response): 12 s on 16 vCPUs (Intel Xeon).", "pydefect, finite-size charge corrections, 18 runs: 2 to 3 s each on 4 vCPUs, summing to 39 s.", "Its runs, timed or not, include those on the perfect crystal, and any on an element, but not those behind its hull of competing phases."]}}